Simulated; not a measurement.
{"formula": "La4P2Se", "space_group": "R-3m", "property": "Bader charges", "method": {"name": "r²SCAN+rVV10, with Bader's analysis of the density", "program": "our DFT code", "known_error": "In our tests on over 100 crystals, our DFT code's and VASP's mean charges of an element differed by 0.01 e in the median, and by about 0.3 e at most, in perchlorates, where our DFT code's match a calculation with all the electrons."}, "notes": ["Sites are numbered by element in the order of the structure's list, and are given only where an element's atoms differ by 0.05 e or more.", "A Bader charge is not an oxidation state: in a salt it's usually smaller, and in an alloy it also counts how the atoms share the space.", "Our own script averages the atoms' charges, and gives any maximum of the density on a bond between two like atoms of a non-metal or metalloid to those atoms.", "Electrons between the atoms, as in an electride, count as an atom's unless the density has a maximum there.", "The remaining notes are on the crystal's structure and ground state.", "r²SCAN+rVV10 can give a metal moments that are too large, or that the real one lacks, and can choose the wrong order."], "caution": "The crystal's structure or ground state is in some doubt; see the notes after the results.", "structure": {"cell": {"a": 4.232, "c": 41.12}, "sites": [["La", "6c", 0, 0, 0.1269], ["La", "6c", 0, 0, 0.2872], ["P", "6c", 0, 0, 0.42], ["Se", "3a", 0, 0, 0]], "relaxed_in": "r²SCAN+rVV10", "starting_structure": "a calculated one from the Alexandria database"}, "values": {"mean_charges_e": {"La": 1.28, "P": -1.85, "Se": -1.41}, "charges_of_unlike_sites_e": {"La1": 0.93, "La2": 1.63}, "mean_basin_volumes_Å3": {"La": 28.8, "P": 32.0, "Se": 33.3}}, "ground_state": {"method": "r²SCAN+rVV10", "program": "our DFT code", "energy_above_hull_meV_per_atom": 46, "magnetic_order": "ferromagnetic", "kind_of_order_is_decided_in_this_method": false}, "notes_on_the_results": {"notes": ["The remaining notes are on the crystal's structure and ground state.", "The magnetic order is undecided, since the lowest states are too close to rank with confidence."]}, "run_times": {"this_property": ["Our DFT code, r²SCAN+rVV10 single point with Bader charges (7 atoms, 578 k-points, spin-polarised): 59 s on 16 vCPUs (AMD EPYC)."]}}